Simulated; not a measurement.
{"formula": "MgMn3O(PO4)3", "space_group": "P2_1/m", "property": "refractive index and optical absorption", "method": {"name": "r²SCAN+U by independent particles, moved to HSE06's gap, without excitons, local fields, phonons or spin–orbit coupling", "program": "dft", "known_error": "We have no test on magnets, and in our tests on 54 other crystals with direct gaps over 1.2 eV, it missed the refractive index measured below the gap by 3% on average."}, "notes": ["The onsets share the error of HSE06's gap. In our tests on 44 magnetic insulators of 3d metals, HSE06 missed the measured gap, mostly an edge of absorption, by 0.7 eV on average, and was usually too wide.", "The remaining notes are on the crystal's structure and ground state.", "In our tests on oxides, the gap in r²SCAN with a U missed measured ones by 0.5 eV on average, and was about as often too wide as too narrow.", "r²SCAN+U can choose the wrong magnetic order, or give one to a crystal that really has none."], "caution": "Some of these results are doubtful; see the notes after them.", "values": {"refractive_index_at_long_wavelengths": 1.85, "electronic_permittivity": 3.44, "refractive_index_at_589_nm": 1.91, "refractive_index_at_589_nm_by_polarisation": {"at 12° from a": 1.79, "at 24° from c": 1.97, "along b": 1.98}, "birefringence_at_long_wavelengths": 0.161, "birefringence_at_589_nm": 0.192, "abbe_number": 17, "onset_of_direct_absorption_at_1_per_μm_eV": 3.04, "onset_above_band_gap_eV": 0.11, "onset_of_direct_absorption_at_10_per_μm_eV": 3.74, "direct_absorption_at_589_nm_per_μm": 0, "efficiency_of_an_ideal_solar_cell_0.5_μm_thick_by_direct_absorption_percent": 4.3}, "structure": {"cell": {"a": 7.398, "b": 6.215, "c": 9.906, "beta": 102.83}, "sites": [["Mg", "2e", 0.2531, 0.25, 0.8244], ["Mn", "2a", 0, 0, 0], ["Mn", "2e", 0.2955, 0.25, 0.2627], ["Mn", "2e", 0.7694, 0.25, 0.3874], ["P", "2e", 0.2331, 0.25, 0.5249], ["P", "2e", 0.6568, 0.25, 0.0717], ["P", "2e", 0.785, 0.25, 0.7189], ["O", "2e", 0.0689, 0.25, 0.4005], ["O", "2e", 0.1174, 0.25, 0.0929], ["O", "2e", 0.4053, 0.25, 0.4613], ["O", "2e", 0.4976, 0.25, -0.0493], ["O", "2e", 0.5932, 0.25, 0.2115], ["O", "2e", 0.8404, 0.25, 0.5799], ["O", "2e", 0.9695, 0.25, 0.8311], ["O", "4f", 0.2161, 0.5494, 0.9222], ["O", "4f", 0.2367, 0.0611, 0.6297], ["O", "4f", 0.3255, 0.5518, 0.2586]], "relaxed_in": "r²SCAN+U (U = 1.7 eV on Mn)", "starting_structure": "a calculated one from the Materials Project"}, "ground_state": {"method": "r²SCAN+U", "program": "dft", "energy_above_hull_meV_per_atom": 20, "magnetic_order": "antiferromagnetic"}, "notes_on_the_results": {"notes": ["Every transition is moved up by 1.55 eV, which makes the least direct gap 2.93 eV, as in HSE06. That is also its band gap.", "The transition across r²SCAN+U's least direct gap is weak: its Kane energy 2|p|²/m is 0.02 eV, as a mean over polarisations. That is summed over the 2 transitions within about 0.03 eV of the lowest. The first transition at that point whose mean Kane energy is 1 eV or more lies 2.02 eV higher.", "Some polarisation reaches 1 per μm at 2.94 eV, and at 3.23 eV all of them do, a spread of 0.29 eV. The first polarisation lies along b and the last along b, 0° apart. In between, the strongest absorption falls back to 0.61 per μm, at 3.01 eV.", "Up to 10 eV, the mean ε₂, smoothed by 0.1 eV, has peaks of 1.4 at 4.2 eV, 1.9 at 5.2 eV and 2.2 at 7.0 eV.", "Sunlight (AM1.5G) offers 2.3 mA/cm² above the band gap of 2.93 eV, of which a film 500 nm thick on a mirror, with no reflection at its front, absorbs 1.8. With only the radiative loss of a perfect absorber with that gap, a film's efficiency would be 4.3%. That is as uncertain as the absorption near the edge.", "The shift exceeds the gap that it corrects, so the strength of the absorption near the edge is uncertain. Where that absorption is strong, the index is uncertain too, even at long wavelengths. In a magnet one shift for all transitions is crude, and those within an ion's own shell, which colour many such crystals, are missing.", "The remaining notes are on the crystal's structure and ground state.", "The crystal's relaxation moved far from the starting structure."]}, "run_times": {"this_property": ["HSE06 single point with band energies (80 atoms, 9 k-points, bands at 3 k-points, spin-polarised): 77 s on 32 vCPUs (AMD EPYC).", "r²SCAN+U single point with independent-particle optics (80 atoms, 48 k-points, 24-point k-mesh for the optics, 562 bands, k·p interpolation between the k-points, spin-polarised): 5.9 min on 16 vCPUs (AMD EPYC).", "r²SCAN+U single point with independent-particle optics (80 atoms, 48 k-points, 1 k-point for the optics, 157 empty bands, spin-polarised): 3.1 min on 16 vCPUs (AMD EPYC).", "Together these used 3.1 vCPU-hours."]}}